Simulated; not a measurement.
{"step": "CH3CCH* → CH3CC* + H*", "face": "PtSi(011)", "about": "Part of a network of reactions for the thermal atomic layer deposition of PtSi on itself. The slab was cut from the crystal at rev-vdW-DF2's lattice (a = 5.657, b = 3.626, c = 5.967 Å), and is 8.2 Å thick, with its lowest 50% of atoms held and Si outermost. In rev-vdW-DF2 it had the lowest surface energy of 37 endings of 9 low-index faces that aren't polar, each in its smallest cell, at chemical potentials midway between those of the film's equilibria with its two neighbouring solids. In rev-vdW-DF2's tests of this slab with Cl, CO and an adatom, a finer k-mesh than the energies' moved an energy of adsorption by up to 0.02 eV (1.4%), and more held layers by 0.11 eV (9.7%), where the percentages are of those energies' mean size.", "method": "Plane-wave PAW DFT in our DFT code. rev-vdW-DF2 made the structures and vibrations, from starts that learned potentials proposed, and r²SCAN+rVV10, optB88-vdW and RPBE are single points on those structures. optB88-vdW is close kin to rev-vdW-DF2, so their agreement shows little, and RPBE has no dispersion, so it binds large fragments too weakly. A star marks what is adsorbed. Each fragment is alone in its cell on a clean face, where a film that grows is crowded and rough. Energies are electronic, with no zero-point energy unless they say so. The slab is Pt48Si48, with its lowest 48 atoms held, in a cell of 1.58 nm² by 25 Å, with a dipole correction. Its k-mesh is 2×2 shifted for structures and 2×2 shifted for energies, which are extrapolated from a Gaussian smearing of 0.2 eV. Each energy had a search for lower electronic states. rev-vdW-DF2's also tested for a magnet, and the other methods have spin only where it found one. Wavenumbers are with the slab held still, so by the reduced mass the stretch of a bond to one of its atoms is too low, by up to about half where that atom is much the lighter. Reactants and products are each at their lowest found, and apart, from runs that aren't among those timed here. Free molecules and solids were relaxed in rev-vdW-DF2 too, in cells and meshes of their own, and each method has one cutoff for them and the slab. Atoms count as bonded within 1.22 times the sum of their covalent radii plus 0.1 Å, and hollows of different stacking aren't told apart.", "search": "The learned potential PET-MAD began 18 scans and 40 guesses with the bonds half made, and refined the lowest, which it also tried at 24 other places. Another learned potential climbed from 32 copies of the lowest tops. DFT tried 4 of the lowest paths, and a lower one may exist. Moves between sites and conformers are taken to be faster than the step. One calculator jumped between all these structures, which is the likely cause of any warning on its trajectory's energy.", "known_errors": ["Against 15 barriers of small molecules on Ru, Rh, Ir and NiAl, derived from measurements (three are those of functionals that match molecular beams, one of them RPBE), the mean absolute error was 0.41 eV (46% of the mean size) in rev-vdW-DF2, 0.50 (55%) in r²SCAN+rVV10, 0.35 (39%) in optB88-vdW and 0.16 (18%) in RPBE. On average rev-vdW-DF2 put the 7 from the gas 0.56 eV (77%) too low, the 5 splittings on the surface 0.29 eV (31%) too low and the 3 recombinations 0.28 eV (22%) too high. In rev-vdW-DF2, 29 differences between them of over 0.2 eV (0.87 on average) were 58% off, and 86% had the right sign. So rev-vdW-DF2 missed our pass mark (0.2 eV and 25%, with differences under 50% off and 85% right in sign). RPBE met it. Trends between faces are barely tested. No measured case had a halogen, a precursor or a large ligand, or was on Mo or a silicide.", "A random 162 steps were searched again on PET-MAD alone, about three times as hard and from another seed. In rev-vdW-DF2 its top was over 0.1 eV lower (about 14% of a typical barrier) in 24, and that much higher in 11. Only 10 of the lower ones were converged saddles that lead to the products, and those were at most 0.5 eV lower.", "As a test of the program alone, VASP made r²SCAN+rVV10 single points on the same structures for 1099 steps of smaller fragments without spin. Its barriers differed from our DFT code's by a mean 0.004 eV (0.6% of their mean size), and by at most 0.03."], "outcome": "The top is a saddle that was converged on DFT's forces, with a negative curvature along its mode. DFT relaxations from its two sides gave the structures before and after it. Those could stop at 0.05 eV/Å, so either may be a shelf and no true minimum.", "top_above_the_reactants_eV": {"rev-vdW-DF2": 2.0, "r²SCAN+rVV10": 2.13, "optB88-vdW": 2.01, "RPBE": 1.85, "range": "0.28 eV, 14% of their mean size (0.13 eV without RPBE)"}, "top_above_the_free_molecule_eV": {"rev-vdW-DF2": -0.23, "r²SCAN+rVV10": -0.41, "optB88-vdW": -0.21, "RPBE": 0.16, "range": "0.57 eV, 226% of their mean size (0.20 eV without RPBE)", "signs": "differ, but only by RPBE's"}, "reaction_energy_eV": {"rev-vdW-DF2": 0.51, "r²SCAN+rVV10": 0.44, "optB88-vdW": 0.45, "RPBE": 0.31, "range": "0.20 eV, 47% of their mean size (0.07 eV without RPBE)", "signs": "agree"}, "rates": {"about": "By transition-state theory, at kT/h over the highest in free energy of the top and the two sides, with no tunnelling, diffusion or count of equivalent paths. Where two fragments meet, a constant is per site, and is to be multiplied by both coverages. The adsorbate's atoms vibrate harmonically on a rigid slab, with imaginary modes and those under 50 cm⁻¹ raised to that, which understates the entropy of what is loosely bound.", "°C": [200, 300, 400], "forward": {"rev-vdW-DF2_zero_point_change_to_the_top_eV": -0.2, "rev-vdW-DF2_prefactor_over_the_top_at_300_°C_per_s": "1.6e+14", "log10_rate_constant_per_s": {"rev-vdW-DF2": [-5.1, -1.7, 0.8], "r²SCAN+rVV10": [-6.5, -2.8, -0.2], "optB88-vdW": [-5.2, -1.7, 0.7], "RPBE": [-3.5, -0.3, 1.9], "range": [3.0, 2.5, 2.1], "range_without_RPBE": [1.4, 1.1, 1.0]}}, "backward": {"rev-vdW-DF2_zero_point_change_to_the_top_eV": -0.1, "rev-vdW-DF2_prefactor_over_the_top_at_300_°C_per_s": "5.9e+12", "log10_rate_constant_per_s": {"rev-vdW-DF2": [-2.2, 0.5, 2.3], "r²SCAN+rVV10": [-4.3, -1.3, 0.8], "optB88-vdW": [-2.8, -0.1, 1.9], "RPBE": [-2.7, 0.0, 2.0], "range": [2.1, 1.8, 1.5], "range_without_RPBE": [2.1, 1.8, 1.5]}}, "from_the_gas": {"about": "Of an ideal gas that is trapped at every collision, and then either leaves or takes this step, on 15 sites a nm².", "collisions_per_site_and_s_at_10_Pa": [13000.0, 12000.0, 11000.0], "log10_chance_per_collision": {"rev-vdW-DF2": [-0.1, -0.3, -0.4], "r²SCAN+rVV10": [0.0, 0.0, 0.0], "optB88-vdW": [-0.2, -0.4, -0.6], "RPBE": [-3.6, -3.4, -3.2], "range": [3.6, 3.4, 3.2], "range_without_RPBE": [0.2, 0.4, 0.6]}}}, "in_rev-vdW-DF2": {"apart": {"CH3CCH*": "C to 1 Si (×2)", "CH3CC*": "C to 1 Si", "H*": "H to 1 Si"}, "along_the_path": {"before": {"eV_against_the_top_on_the_structures_mesh": -1.43, "parting_C1–H2_Å": 1.1, "bonded": "C to 1 Si; C to 1 Pt"}, "top": {"eV_against_the_top_on_the_structures_mesh": 0.0, "parting_C1–H2_Å": 1.4, "bonded": "C to 1 Si; H to 1 Si"}, "after": {"eV_against_the_top_on_the_structures_mesh": -1.49, "parting_C1–H2_Å": 3.82, "bonded": "C to 1 Si; H to 1 Si"}}, "at_the_top": {"bonds_to_the_slab_Å": {"C1–Si(s)": [1.89], "H2–Si(s)": [1.85]}, "own_bonds_Å": {"C1–H2": 1.4, "C1–C3": 1.25, "C3–C4": 1.44, "C4–H5": 1.1, "C4–H6": 1.1, "C4–H7": 1.1}, "bader_charge_e": -0.6, "bader_charges_e": {"C1": -0.54, "H2": -0.0, "C3": -0.31, "C4": 0.09, "H5": 0.06, "H6": 0.05, "H7": 0.06}, "work_function_eV": {"clean": 5.07, "with_it": 4.35}, "largest_move_of_a_slab_atom_Å": 0.2, "wavenumbers_cm-1": "1020i 41 52 65 184 219 271 382 503 763 965 986 1002 1141 1349 1402 1407 1990 2914 2969 2994", "structure_Å": "C1 0.00 0.00 1.69; H2 0.27 1.35 1.43; C3 0.15 -0.48 2.83; C4 0.38 -0.92 4.19; H5 1.12 -1.73 4.22; H6 -0.55 -1.27 4.66; H7 0.77 -0.08 4.80; Si(s) -0.47 -0.55 -0.06; Si(s) 0.65 2.52 0.05"}}, "notes": ["No barrier was sought between the gas and its adsorbed state."], "run_times": ["a search for a fragment's poses with the learned potential PET-MAD (103 atoms): 512 s on 16 vCPUs (AMD EPYC).", "a search for a step's saddles with the learned potential PET-MAD (103 atoms): 1,323 s on 16 vCPUs (Intel Xeon).", "rev-vdW-DF2 search for a saddle and its ends in our DFT code, with the learned potential PET-MAD choosing the steps, 2 runs (103 atoms): 814 to 1,400 s each on 16 vCPUs (AMD EPYC, Intel Xeon).", "rev-vdW-DF2 relaxation of a slab in our DFT code (96 atoms): 43 s on 16 vCPUs (AMD EPYC).", "rev-vdW-DF2 single point on a slab in our DFT code, with a search for lower electronic states, 3 runs (96 to 103 atoms): 25 to 361 s each on 16 vCPUs (AMD EPYC).", "r²SCAN+rVV10 single point on a slab in our DFT code, with a search for lower electronic states, 2 runs (96 to 103 atoms): 137 to 297 s each on 16 vCPUs (AMD EPYC).", "optB88-vdW single point on a slab in our DFT code, with a search for lower electronic states, 2 runs (96 to 103 atoms): 42 to 43 s each on 16 vCPUs (AMD EPYC).", "RPBE single point on a slab in our DFT code, with a search for lower electronic states, 2 runs (96 to 103 atoms): 25 to 32 s each on 16 vCPUs (AMD EPYC).", "searches for saddles and their ends with a learned potential, and not DFT (103 atoms): 16 s on one shared H100.", "rev-vdW-DF2 force constants of an adsorbate by finite differences in our DFT code, 2 runs (103 atoms): 332 to 2,433 s each on 16 vCPUs (AMD EPYC, Intel Xeon)."]}